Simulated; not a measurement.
{"formula": "KSn2Se4", "space_group": "Cm", "property": "band gap", "method": {"name": "HSE06, without phonons or spin–orbit coupling, but for the values that name the coupling", "program": "dft", "known_error": "In our tests on 150 semiconductors to which it gave 1 to 4 eV, HSE06 missed the measured gap by 0.3 eV on average, and was up to about 1 eV too narrow in ionic ones."}, "notes": ["HSE06's band edges were sought on its k-mesh, at points where the ground state's bands lie at or near their edges, and where its own levels pointed to a narrower gap. So a place that symmetry doesn't fix is usually taken from those bands, and is only rough.", "The change that spin–orbit coupling makes to the gap is from HSE06 made self-consistent with it.", "Coordinates of k are in the reciprocal axes of the conventional cell."], "values": {"band_gap_eV": 2.04, "gap_type": "indirect", "valence_top_at": "near k = (0.45, 0.96, −0.42)", "conduction_bottom_at": "Γ", "least_direct_gap_eV": 2.26, "least_direct_gap_at": "near k = (0.46, 0.02, 0)", "band_gap_with_spin_orbit_eV": 2.03, "least_direct_gap_with_spin_orbit_eV": 2.22}, "structure": {"cell": {"a": 6.473, "b": 18.947, "c": 7.422, "beta": 96.8}, "sites": [["K", "4b", 0, 0.1549, 0], ["Sn", "2a", 0.4033, 0, 0.5864], ["Sn", "2a", 0.5083, 0, 0.0933], ["Sn", "4b", 0.4863, 0.189, 0.4058], ["Se", "2a", 0.1772, 0, 0.8365], ["Se", "2a", 0.1845, 0, 0.2864], ["Se", "4b", 0.0077, 0.3351, 0.0803], ["Se", "4b", 0.1175, 0.1879, 0.5032], ["Se", "4b", 0.1801, 0.4025, 0.6148]], "relaxed_in": "r²SCAN+rVV10", "starting_structure": "a calculated one from the Materials Project"}, "ground_state": {"method": "r²SCAN+rVV10", "program": "dft", "energy_above_hull_meV_per_atom": 17, "band_gap_eV": 1.61, "band_gap_with_spin_orbit_eV": 1.6, "magnetic_order": "none"}, "run_times": {"this_property": ["HSE06 single point with band energies (14 atoms, 36 k-points, bands at 6 k-points): 54 s on 32 vCPUs (AMD EPYC).", "HSE06 single point with band energies (14 atoms, 10 k-points, bands at 2 k-points): 38 s on 16 vCPUs (AMD EPYC).", "HSE06+SOC single point with band energies (14 atoms, 10 k-points, bands at 2 k-points): 3.0 min on 32 vCPUs (AMD EPYC).", "Together these used 2.3 vCPU-hours."]}}